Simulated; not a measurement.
{"material": "LiPt", "structure_type": "space group P-6m2", "space_group": "P-6m2 (187)", "method": "Plane-wave PAW DFT, on a perfect, fully ordered crystal. r²SCAN, PBEsol and RPBE each relaxed it at 0 K within its space group, and searched its primitive cell for a lower electronic or magnetic state. Each keeps its own lattice. The main method is r²SCAN, whose lattice and moments any further method takes, with no such search. Spin–orbit coupling is left out unless it's named. The linearised Boltzmann equation was solved with harmonic phonons and their couplings from density-functional perturbation theory. It leaves out thermal expansion, anharmonicity, defects, and scattering by other electrons or by spins. A mean resistivity is that of the mean conductivity. A mean free path is the Fermi surface's ρλ over the resistivity, unless it's weighted by the current.", "lab_check": "This method missed its lab check. At room temperature the main method differed from the measured phonon-limited resistivities of 10 compounds by a factor of 1.6 on average (7 too low). Studies of one compound can differ by 70%. It differed from 16 less certain values, most of which include defects' resistance, by a factor of 1.9 on average (15 too low).", "conventional_cell_by_method": {"r²SCAN": {"a_A": 2.7393, "c_A": 4.1864}, "PBEsol": {"a_A": 2.7194, "c_A": 4.2039}, "RPBE": {"a_A": 2.7797, "c_A": 4.2749}}, "primitive_cell_in_r²SCAN": {"vectors_A": [[2.7393, 0.0, 0.0], [-1.3697, 2.3723, 0.0], [0.0, 0.0, 4.1864]], "fractional_sites": [["Li", 0.0, 0.0, 0.0], ["Pt", 0.3333, 0.6667, 0.5]]}, "by_method": {"r²SCAN": {"resistivity_uohm_cm": {"295 K": {"along a": 3.3, "along c": 11.4, "mean": 4.32}, "373 K": {"along a": 4.24, "along c": 14.8, "mean": 5.56}, "673 K": {"along a": 7.72, "along c": 27.5, "mean": 10.2}}, "at_295_K": {"mean_free_path_nm": {"along a": 21.8, "along c": 28.9}, "current_weighted_mean_free_path_nm": {"along a": 23.1, "along c": 29.8}}, "on_the_0_K_Fermi_surface": {"electron_phonon_coupling": 0.21, "transport_coupling": {"along a": 0.21, "along c": 0.125}, "log_mean_phonon_meV": 15.4, "squared_plasma_energy_eV2": {"along a": 68.2, "along c": 11.8}}}, "PBEsol": {"resistivity_uohm_cm": {"295 K": {"along a": 3.45, "along c": 11.0, "mean": 4.48}, "373 K": {"along a": 4.43, "along c": 14.3, "mean": 5.76}, "673 K": {"along a": 8.08, "along c": 26.8, "mean": 10.5}}, "at_295_K": {"mean_free_path_nm": {"along a": 21.1, "along c": 25.9}, "current_weighted_mean_free_path_nm": {"along a": 22.4, "along c": 27.1}}, "on_the_0_K_Fermi_surface": {"electron_phonon_coupling": 0.199, "transport_coupling": {"along a": 0.205, "along c": 0.126}, "log_mean_phonon_meV": 15.9, "squared_plasma_energy_eV2": {"along a": 64.0, "along c": 12.3}}}, "RPBE": {"resistivity_uohm_cm": {"295 K": {"along a": 3.57, "along c": 11.4, "mean": 4.63}, "373 K": {"along a": 4.57, "along c": 14.7, "mean": 5.93}, "673 K": {"along a": 8.27, "along c": 27.5, "mean": 10.8}}, "at_295_K": {"mean_free_path_nm": {"along a": 20.5, "along c": 28.0}, "current_weighted_mean_free_path_nm": {"along a": 21.8, "along c": 28.9}}, "on_the_0_K_Fermi_surface": {"electron_phonon_coupling": 0.207, "transport_coupling": {"along a": 0.204, "along c": 0.118}, "log_mean_phonon_meV": 14.3, "squared_plasma_energy_eV2": {"along a": 61.3, "along c": 11.3}}}, "r²SCAN with spin–orbit coupling": {"resistivity_uohm_cm": {"295 K": {"along a": 4.23, "along c": 14.0, "mean": 5.51}, "373 K": {"along a": 5.42, "along c": 18.1, "mean": 7.07}, "673 K": {"along a": 9.81, "along c": 33.7, "mean": 12.8}}, "at_295_K": {"mean_free_path_nm": {"along a": 18.5, "along c": 26.0}, "current_weighted_mean_free_path_nm": {"along a": 19.8, "along c": 26.4}}, "on_the_0_K_Fermi_surface": {"electron_phonon_coupling": 0.21, "transport_coupling": {"along a": 0.226, "along c": 0.126}, "log_mean_phonon_meV": 15.5, "squared_plasma_energy_eV2": {"along a": 57.4, "along c": 9.83}}}}, "mean_resistivity_at_295_K": {"range_across_methods_as_percent_of_their_mean": 25.0, "over_copper's_in_the_same_functional": {"r²SCAN": 2.61, "PBEsol": 2.76, "RPBE": 2.48, "r²SCAN with spin–orbit coupling": 3.33}}, "convergence_in_r²SCAN_at_295_K": {"meshes": {"electrons": [24, 24, 16], "phonons": [6, 6, 4], "scattering": [24, 24, 16]}, "compared_with": {"electrons": [36, 36, 24], "phonons": [9, 9, 6], "scattering": [34, 34, 24]}, "largest_change_of_the_resistivity_along_an_axis_percent": -2.0}, "run_times": ["r²SCAN relaxation of the crystal, with a search for lower electronic states, in the DFT code (2 atoms): 40 s on 32 vCPUs (Intel Xeon).", "PBEsol relaxation of the crystal, with a search for lower electronic states, in the DFT code (2 atoms): 15 s on 32 vCPUs (AMD EPYC).", "RPBE relaxation of the crystal, with a search for lower electronic states, in the DFT code (2 atoms): 20 s on 32 vCPUs (AMD EPYC).", "r²SCAN phonons and phonon-limited resistivity, in the DFT code, 2 runs (2 atoms): 473 to 532 s each on 32 vCPUs (AMD EPYC 9755, Intel Xeon).", "PBEsol phonons and phonon-limited resistivity, in the DFT code, 2 runs (2 atoms): 96 to 381 s each on 32 vCPUs (AMD EPYC, Intel Xeon).", "RPBE phonons and phonon-limited resistivity, in the DFT code, 2 runs (2 atoms): 110 to 286 s each on 32 vCPUs (AMD EPYC, Intel Xeon).", "r²SCAN with spin–orbit coupling phonons and phonon-limited resistivity, in the DFT code, 2 runs (2 atoms): 766 to 827 s each on 32 vCPUs (AMD EPYC).", "r²SCAN phonons and phonon-limited resistivity, in the DFT code (2 atoms): 158 s on one H100."]}